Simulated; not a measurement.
{"formula": "KOsP", "space_group": "P4/nmm", "property": "band gap", "method": {"name": "HSE06, without phonons or spin–orbit coupling", "program": "dft", "known_error": "In our tests HSE06 closed several narrow gaps, of up to 0.3 eV, and an optical one of 0.75 eV. A zero can also be false where the real crystal has a lower symmetry."}, "caution": "Some of these results are doubtful; see the notes after them.", "structure": {"origin_choice": 2, "cell": {"a": 3.996, "c": 10.275}, "sites": [["K", "2c", 0.25, 0.25, 0.2834], ["Os", "2a", 0.75, 0.25, 0], ["P", "2c", 0.25, 0.25, 0.8821]], "relaxed_in": "r²SCAN+rVV10", "starting_structure": "a calculated one from the Open Quantum Materials Database"}, "values": {"band_gap_eV": 0.0}, "ground_state": {"method": "r²SCAN+rVV10", "program": "dft", "energy_above_hull_meV_per_atom": 1, "band_gap_eV": 0.0, "band_gap_with_spin_orbit_eV": 0.0, "magnetic_order": "ferromagnetic", "kind_of_order_is_decided_in_this_method": false}, "notes_on_the_results": {"notes": ["HSE06 loses the moments that r²SCAN+rVV10 has, so its result is for a state without any.", "The remaining notes are on the crystal's structure and ground state.", "The magnetic order is undecided, since the lowest states are too close to rank with confidence. DFT often gives a metal weak moments that the real one lacks, so this one's may not be real."]}, "run_times": {"this_property": ["HSE06 single point with band energies (6 atoms, 147 k-points, bands at 6 k-points, spin-polarised): 74 s on 16 vCPUs (Intel Xeon)."]}}